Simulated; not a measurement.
{"material": "amorphous Ta₈₇Hf₇Ti₆ oxide", "family": "optical oxide films and glasses", "design": {"base": "Ta", "second": "Hf", "second_percent": 7, "third": "Ti", "third_percent": 6, "fourth": null, "fourth_percent": 0}, "nominal_atomic_percent": {"Hf": 2.04, "O": 70.89, "Ta": 25.33, "Ti": 1.75}, "method": "One cell of this glass, which learned potentials quenched from the melt and DFT then relaxed. One cell's values scatter about the glass's. Springs kept the hot anions from pairing. So fast a quench leaves more disorder than a real glass has, and the composition may really crystallise or unmix. VASP then calculated the cells in r²SCAN+rVV10 at one k-point, without spin. A cell counts as relaxed if no force is over 0.15 eV/Å. A learned potential proposes how the ions follow a strain or a field, and directions in which it slides are pinned. That can leave one cell's modulus a fifth too high. The moduli are Voigt's averages, an upper bound. Neighbours are counted within 1.32 times the cation's usual distance to its three nearest anions, and their means are over the cations. The mean bond length averages each kind of bond's median. The formation energy is from the elements' crystals and molecules, whose runs had their own cutoff and k-meshes, with no correction. The electrons' responses are plain r²SCAN's. The spectrum is of independent electrons on a finer mesh, with the empty bands raised by HSE06's shift. Tauc's line is fitted where α is 30,000 to 200,000 per cm, and no gap is given where it ends well below the cells' lowest transitions. The index is at 633 nm, from ε∞ in a finite field, with that spectrum's dispersion.", "check_against_measurements": {"summary": "Against measurements on dense films and bulk glasses of oxides and oxynitrides, this method's mean error, and its root-mean-square error in a change, were: density 1% low and 5% (45 cases); Young's modulus 18% low and 21% (29 cases); index 1% high and 3% (34 cases); dielectric constant κ 3% low and 37% (76 cases); Tauc gap 13% low and 23% (31 cases, and 1 with no value). Over amorphous materials of all sorts, they were 1% high and 2% for 50 bond lengths, and 1% high and 13% for 53 coordination numbers. No formation energy or thermal conductivity was compared.", "properties": {"density": {"bar": "met", "least_change_taken_as_resolved": "12%"}, "Young's modulus": {"bar": "missed, with an error in a change of 21% (23% among films), against a bar of 11% and 64% for predicting no change", "least_change_taken_as_resolved": "26%"}, "refractive index": {"bar": "missed, with an error in a change of 4.1% among films, against a bar of 3.5% and 19% for predicting no change", "least_change_taken_as_resolved": "7%"}, "dielectric constant κ": {"bar": "missed, with an error in a change of 37% (45% among films), against a bar of 15% and 90% for predicting no change", "least_change_taken_as_resolved": "57%"}, "Tauc gap": {"bar": "missed, with an error in a change of 23%, against a bar of 9% and 39% for predicting no change", "least_change_taken_as_resolved": "26%"}, "mean bond length": {"bar": "missed, with an error in a change of 2.7% among films, against a bar of 2% and 22% for predicting no change", "least_change_taken_as_resolved": "4%"}, "mean coordination number": {"bar": "missed, with an error in a change of 13% (15% among films), against a bar of 10% and 69% for predicting no change", "least_change_taken_as_resolved": "17%"}}}, "atoms_in_the_cell": {"Hf": 2, "O": 73, "Ta": 26, "Ti": 2}, "density_g_per_cm3": 7.273, "youngs_modulus_gpa": 104.902, "mean_coordination": 5.633, "mean_bond_length_angstrom": 1.963, "formation_energy_ev_per_atom": -3.085, "bulk_modulus_gpa": 73.62, "shear_modulus_gpa": 41.545, "failures": [], "structure_from_the_learned_potential": {"cubic_cell_side_angstrom": 11.376, "positions_angstrom": {"Hf": [[4.572, 0.268, 10.876], [4.026, 1.256, 3.466]], "O": [[4.538, 4.682, 5.999], [8.467, 2.2, 3.674], [2.015, 6.025, 8.633], [3.1, 8.324, 9.365], [0.066, 2.424, 6.213], [8.937, 6.633, 2.536], [2.517, 3.987, 10.807], [10.45, 0.55, 2.97], [9.737, 4.365, 10.428], [1.979, 10.668, 7.104], [1.363, 3.384, 1.891], [5.362, 2.863, 3.878], [7.034, 9.043, 5.276], [7.907, 9.405, 2.376], [2.755, 6.833, 6.122], [7.695, 0.152, 8.658], [2.659, 0.98, 10.479], [7.129, 3.254, 5.934], [7.212, 6.418, 6.53], [8.421, 9.201, 10.973], [8.527, 11.291, 4.629], [6.476, 11.28, 11.366], [6.972, 4.433, 2.27], [1.937, 0.873, 2.811], [9.231, 4.804, 7.728], [5.72, 11.344, 3.532], [8.383, 6.638, 11.091], [2.804, 2.818, 4.422], [4.185, 4.169, 8.784], [5.503, 4.93, 11.343], [8.947, 7.389, 8.298], [9.199, 0.676, 11.147], [8.575, 4.808, 4.55], [5.192, 5.823, 3.665], [7.052, 5.226, 9.067], [4.358, 9.448, 6.794], [11.28, 7.336, 3.413], [7.303, 2.973, 10.975], [6.562, 7.27, 1.513], [6.767, 2.907, 8.303], [11.07, 0.043, 8.153], [0.727, 8.506, 5.641], [0.963, 2.562, 8.921], [1.314, 9.78, 1.794], [0.073, 5.404, 4.972], [10.389, 8.237, 1.135], [6.813, 8.928, 8.009], [9.463, 2.235, 9.087], [3.571, 9.989, 0.427], [3.983, 4.319, 2.102], [3.399, 1.616, 7.87], [9.584, 9.545, 6.849], [0.65, 0.794, 0.608], [9.271, 7.448, 5.334], [0.438, 8.743, 8.35], [9.118, 1.522, 6.546], [3.857, 6.673, 0.917], [1.637, 8.007, 11.248], [5.397, 8.402, 10.396], [3.586, 0.3, 5.152], [1.161, 6.08, 1.354], [5.845, 0.603, 6.619], [2.347, 5.198, 4.127], [11.197, 11.251, 5.41], [10.05, 2.768, 1.212], [10.964, 6.605, 9.901], [4.59, 10.671, 9.024], [2.317, 7.812, 3.208], [4.831, 2.211, 10.251], [3.991, 0.824, 1.452], [11.216, 2.725, 3.913], [2.004, 4.21, 6.711], [4.724, 6.846, 7.985]], "Ta": [[0.766, 7.987, 1.752], [9.786, 6.216, 4.153], [4.995, 8.733, 8.403], [5.823, 3.863, 9.902], [9.198, 6.002, 9.558], [7.99, 10.897, 10.436], [3.479, 5.553, 7.36], [1.548, 7.025, 4.659], [0.111, 1.856, 2.069], [8.181, 8.298, 6.786], [1.184, 7.475, 9.419], [8.446, 7.932, 1.172], [3.743, 8.226, 11.192], [7.203, 10.281, 3.904], [3.753, 11.29, 6.939], [10.894, 1.819, 7.959], [0.192, 9.917, 6.773], [7.497, 4.753, 7.2], [7.306, 1.428, 7.283], [10.094, 1.215, 4.734], [9.111, 2.697, 10.94], [2.826, 2.518, 9.433], [1.257, 3.708, 5.111], [2.394, 4.69, 1.141], [7.283, 3.495, 3.929], [5.606, 5.714, 1.791]], "Ti": [[2.143, 11.334, 1.245], [4.134, 4.428, 4.229]]}}, "structure_relaxed_by_dft": {"cubic_cell_side_angstrom": 11.304, "positions_angstrom": {"Hf": [[4.571, 0.262, 10.79], [3.985, 1.201, 3.425]], "O": [[4.527, 4.626, 6.001], [8.452, 2.302, 3.69], [2.001, 5.964, 8.634], [3.107, 8.247, 9.34], [0.089, 2.435, 6.176], [8.848, 6.552, 2.53], [2.532, 3.955, 10.769], [10.387, 0.581, 2.934], [9.706, 4.32, 10.344], [1.941, 10.602, 7.099], [1.4, 3.427, 1.928], [5.347, 2.745, 3.807], [6.953, 8.992, 5.26], [7.854, 9.346, 2.367], [2.741, 6.811, 6.118], [7.617, 0.198, 8.561], [2.635, 0.951, 10.402], [7.033, 3.165, 5.854], [7.151, 6.421, 6.502], [8.352, 9.115, 10.889], [8.415, 11.301, 4.61], [6.468, 11.217, 11.284], [7.091, 4.29, 2.033], [1.899, 0.901, 2.749], [9.21, 4.739, 7.622], [5.621, 11.201, 3.463], [8.267, 6.548, 11.032], [2.83, 2.799, 4.408], [4.138, 4.132, 8.729], [5.511, 4.915, 11.243], [8.925, 7.326, 8.229], [9.156, 0.663, 11.088], [8.434, 4.833, 4.678], [5.631, 5.38, 3.751], [7.051, 5.173, 8.954], [4.309, 9.336, 6.739], [11.204, 7.27, 3.393], [7.232, 2.917, 10.873], [6.45, 7.225, 1.563], [6.698, 2.891, 8.196], [10.966, 0.035, 8.164], [0.71, 8.462, 5.614], [0.935, 2.559, 8.886], [1.235, 9.791, 1.749], [0.096, 5.391, 4.985], [10.273, 8.183, 1.135], [6.787, 8.913, 8.014], [9.375, 2.232, 9.043], [3.54, 9.945, 0.433], [4.006, 4.367, 2.155], [3.379, 1.61, 7.789], [9.495, 9.516, 6.827], [0.616, 0.879, 0.544], [9.217, 7.454, 5.278], [0.429, 8.681, 8.321], [9.088, 1.538, 6.519], [3.801, 6.571, 0.93], [1.64, 8.016, 11.209], [5.399, 8.372, 10.366], [3.484, 0.244, 5.09], [1.1, 6.067, 1.295], [5.766, 0.538, 6.512], [2.395, 5.188, 4.123], [11.115, 11.201, 5.392], [9.98, 2.825, 1.25], [10.865, 6.576, 9.899], [4.534, 10.604, 8.942], [2.294, 7.814, 3.172], [4.802, 2.186, 10.157], [3.962, 0.853, 1.406], [11.15, 2.768, 3.894], [2.006, 4.163, 6.711], [4.734, 6.774, 7.965]], "Ta": [[0.734, 7.974, 1.744], [9.703, 6.172, 4.144], [4.955, 8.661, 8.363], [5.81, 3.821, 9.792], [9.11, 5.933, 9.486], [7.96, 10.819, 10.318], [3.437, 5.521, 7.348], [1.537, 7.01, 4.641], [0.139, 1.906, 2.052], [8.095, 8.252, 6.751], [1.156, 7.422, 9.411], [8.343, 7.868, 1.153], [3.746, 8.17, 11.166], [7.135, 10.216, 3.879], [3.718, 11.194, 6.884], [10.79, 1.811, 7.909], [0.158, 9.874, 6.759], [7.482, 4.702, 7.05], [7.224, 1.422, 7.14], [10.021, 1.251, 4.689], [9.05, 2.669, 10.904], [2.797, 2.502, 9.355], [1.251, 3.705, 5.092], [2.41, 4.747, 1.13], [7.186, 3.561, 3.831], [5.658, 5.558, 1.774]], "Ti": [[2.103, 0.003, 1.161], [4.146, 4.32, 4.252]]}}, "run_times": ["melt and quench on the learned potential PET-MAD-S 1.6 (with VASP's single points, to correct its pressure), 6 runs (100 to 103 atoms): 3,944 to 8,437 s each on 4 vCPUs (AMD EPYC, Intel Xeon).", "r²SCAN+rVV10 relaxation in VASP, 6 runs (100 to 103 atoms): 637 to 2,252 s each on 16 vCPUs (AMD EPYC, Intel Xeon).", "r²SCAN response to a field in VASP, 4 runs (100 to 103 atoms): 1,394 to 4,091 s each on 16 vCPUs (AMD EPYC, Intel Xeon).", "r²SCAN+rVV10 force constants in VASP, 4 runs (100 to 103 atoms): 551 to 1,047 s each on 16 vCPUs (AMD EPYC, Intel Xeon).", "r²SCAN+rVV10 elastic constants in VASP, 6 runs (100 to 103 atoms): 1,020 to 2,261 s each on 16 vCPUs (AMD EPYC, Intel Xeon).", "HSE06 levels in VASP, 4 runs (100 to 103 atoms): 325 to 398 s each on 16 vCPUs (AMD EPYC, Intel Xeon).", "r²SCAN optical spectrum in VASP, 4 runs (100 to 103 atoms): 547 to 878 s each on 16 vCPUs (AMD EPYC, Intel Xeon)."]}